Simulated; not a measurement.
{"formula": "Ba3Rh2Hg2", "space_group": "C2/m", "property": "orbital make-up of the electronic states", "method": {"name": "r²SCAN, with Löwdin's projections of the states", "program": "our DFT code", "known_error": "In our tests on 61 crystals, our DFT code and VASP agreed within 0.05 eV on a centre and 1 point on a share nine times in ten, but another choice of orbitals often changes a share by 10 to 60% of itself, and typically moves a centre by 0.1 eV, or by 0.3 for an early metal's d and 0.7 for a metal's p."}, "notes": ["Our DFT code projects the states on free atoms' orbitals, made orthogonal by Löwdin's method, and our own script averages over energy, so counts and shares are approximate.", "A shell's centre is the mean energy of the middle 80% of its filled states, over all its element's atoms, and its marks are the means around their 10% and 90% points. Its count includes its share of the bonds, so a formally empty shell has one too.", "Energies are from the Fermi level, and states are counted down to −12 eV, or −17 for Ba 5p and Hg 5d. A shell may have gaps between its marks, so its centre is a mean and needn't be a level. Weight in a distant band can pull a mark far out, and the centre too.", "Densities of states are of both spins, and are converged to about 5%, except beside narrow peaks and in dips. Those at the Fermi level are averaged over about 0.1 eV, so beside a steep edge they take in its tail.", "The rest of the states lies in shells that aren't named, such as most elements' outer s, or in no orbital, as between the atoms. Most metals' empty p shells aren't projected on, so their neighbours' counts and shares take in part of that weight.", "The empty d shell of Ba is projected on for the shares, and not for the counts.", "The d shell of Ba is wide enough to take in part of the neighbours' states, so its weight at the Fermi level can be too high.", "These states are calculated without spin–orbit coupling, which would split Ba 5p and Hg 5d."], "structure": {"cell": {"a": 12.292, "b": 4.45, "c": 9.056, "beta": 115.17}, "sites": [["Ba", "2a", 0, 0, 0], ["Ba", "4i", 0.1939, 0, 0.6702], ["Rh", "4i", 0.2974, 0, 0.0545], ["Hg", "4i", 0.4822, 0, 0.6834]], "relaxed_in": "r²SCAN", "starting_structure": "a calculated one from the Alexandria database"}, "values": {"filled_shells": {"Ba 5p": {"electrons_per_atom": 6.0, "centre_eV": -13.93, "lower_mark_eV": -14.2, "upper_mark_eV": -13.6}, "Rh 4d": {"electrons_per_atom": 8.7, "centre_eV": -1.96, "lower_mark_eV": -3.4, "upper_mark_eV": -0.6}, "Hg 5d": {"electrons_per_atom": 10.0, "centre_eV": -7.59, "lower_mark_eV": -7.7, "upper_mark_eV": -7.4}}, "states_at_the_fermi_level_per_eV_per_atom": 0.76, "mean_states_per_eV_per_atom_in_ranges_from_the_fermi_level": {"−1.5 to 0 eV": 0.99, "−0.3 to 0 eV": 0.93, "0 to 0.3 eV": 0.7, "0 to 1.5 eV": 0.75}, "shares_at_the_fermi_level_percent": {"Ba 5d": 40, "Rh 4d": 32, "the rest": 28}, "states_at_the_fermi_level_per_eV_per_atom_of_its_element": {"Ba 5d": 0.7, "Rh 4d": 0.85, "Hg 5d": 0.01}}, "ground_state": {"method": "r²SCAN", "program": "our DFT code", "energy_above_hull_meV_per_atom": 0, "magnetic_order": "none"}, "notes_on_the_results": {"notes": ["Within 1.5 eV of the Fermi level the density of states, per eV and atom and averaged over about 0.1 eV, is highest (1.57) at −1.40 eV. It stays above half of that from −2.33 to −0.63 eV, which reaches beyond those 1.5 eV. Within 1.5 eV of the Fermi level it is lowest (0.55) at +0.60 eV."]}, "run_times": {"this_property": ["Our DFT code, r²SCAN single point with density of states, 2 runs (7 atoms, 9×9×9 k-mesh, 17×17×17 k-mesh for the density of states): 2.4 to 2.5 min each on 16 vCPUs (Intel Xeon).", "Of these, the runs added for the analysis of the shells (methods run: r²SCAN) used 38 vCPU-minutes.", "Of these, the runs added for the analysis of the Fermi level (methods run: r²SCAN) used 40 vCPU-minutes.", "A calculation may also rest on runs that weren't added for it."]}}